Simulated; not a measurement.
{"subject": "Diffusion of one Co adatom on Ta(110) under 1.5% of biaxial tension", "series": ["Adatoms on Ta(110) under 1.5% of biaxial tension, in which the adatom changes", "Co adatoms on Ta(110), under strain, in which the biaxial strain changes"], "substrate": "The cell has Ta₆₄ and one adatom, in 11.58 × 11.58 Å at 109°, and is 22.5 Å high. It was cut from the bcc crystal (a = 3.294 Å in r²SCAN+rVV10), with close-packed rows along x, and its lowest 32 atoms are held. The clean slab was relaxed in each semilocal method, also from one random shake, which found nothing lower by over 0.02 eV. No other reconstruction was tried, whatever the real face does.", "method": {"r²SCAN+rVV10": "Plane-wave PAW in the DFT code, with a cutoff of 510 eV (the middle of a smooth one), 3 × 3 k-points centred on Γ, Gaussian smearing of 0.15 eV extrapolated to zero, and a dipole correction. Spin is collinear, with a free moment. Each site and saddle is converged to 0.03 eV/Å on DFT's own forces, and each saddle's DFT curvature along its path is negative or nearly zero, unless a doubt says otherwise. Forces had an SCF tolerance of 1e-6 eV an atom, which is looser than the default. Each energy had the default, and the program's search for lower electronic states.", "PBEsol": "Converged in the same way at its own lattice constant (-0.4%), with a cutoff of 420 eV. Its points began at r²SCAN+rVV10's, and it had no search of its own for other sites or paths.", "RPBE": "Converged in the same way at its own lattice constant (+1.4%), with a cutoff of 420 eV. Its points began at r²SCAN+rVV10's, and it had no search of its own for other sites or paths.", "search": "The learned potential PET-OMat-S v1.0.0, corrected to this case's 11 r²SCAN+rVV10 points, proposed the structures. From 6 unlike places it found 1 site and traced 2 paths between sites, and 1 exchange with one surface atom, of which DFT followed the lowest if it came within about 0.6 eV of the hops. Every energy here is DFT's, but which sites a saddle joins, and the stability of each point in other directions, rest on that corrected potential. An exchange that DFT didn't follow can still end far below the adatom's lowest site.", "left_out": "The energies have no zero-point or thermal part, and no spin–orbit coupling. The cell is neutral, and the surface has no defects but those named."}, "known_errors": ["No measurement on a strained, capped, alloyed or partly covered metal was compared. Against 87 measured barriers on flat faces, mostly of metals, r²SCAN+rVV10's median error is 26% (0.08 eV), more often too high than too low, which misses our mark of 20%. Between cases that share an adatom or a substrate and differ by over 0.1 eV, it has the right order in 169 of 186 pairs, with a mean error of 47% of the mean difference. The measurements have errors too, and those of different laboratories sometimes differ severalfold. On the 67 that all three have, the median errors are 25% in r²SCAN+rVV10, 26% in PBEsol and 19% in RPBE.", "Against 26 measured adsorption energies of metal atoms, nearly all on metals, r²SCAN+rVV10's median error is 26% (0.53 eV; always guessing the measured median gives 15%), and it binds too strongly in 21. That misses our mark of 10%.", "A harder search from other starts, begun on another potential, was made for 24 random cases of this sort. It changed none of 31 barriers by over 0.03 eV, and 2 more had a value in only one of the searches. Rearranged structures are only met by chance, and it met one over 0.1 eV below the usual search's lowest in 1 of those cases. In one its lowest site was 1.6 eV (20%) higher.", "In 15 random cases on flat metals, two more layers with a finer k-mesh and more vacuum changed barriers by a mean of 0.01 eV (2% of their mean size) and at most 0.03 eV, and adsorption energies by a mean of 0.04 eV (1% or less of their mean size) and at most 0.14 eV. In 1 case the larger cell gave no barrier. In one more the two cells' lowest sites were unlike structures, 2.8 eV apart.", "In 11 random cases on flat metals, a wider cell changed barriers by a mean of 0.01 eV (3% of their mean size) and at most 0.07 eV, and adsorption energies by a mean of 0.04 eV (1% of their mean size) and at most 0.11 eV. In one more the two cells' lowest sites were unlike structures, 1.1 eV apart."], "meanings": "An adsorption energy is from the clean slab and the free atom, and is negative where the atom binds. A barrier for hopping is the highest saddle on the lowest route that was found from the adatom's lowest site to a copy of it, less that site's energy. A structure counts as rearranged, and not as a site, if an atom of the slab has left its place, or if the adatom lies over 2 Å below where it would touch the slab from above (by covalent radii).", "energies_eV": {"barrier for hopping, in the easiest direction": {"r²SCAN+rVV10": 0.503, "PBEsol": 0.607, "RPBE": 0.531}, "adsorption energy": {"r²SCAN+rVV10": -4.664, "PBEsol": -5.617, "RPBE": -4.369}}, "agreement_between_methods": ["The barrier for hopping spans 0.104 eV among these 3 methods, or 19% of their mean size.", "The adsorption energy spans 1.248 eV among these 3 methods, or 26% of their mean size.", "They agree on the sign of each energy that more than one of them gives."], "rates_per_second": {"about": "At 25, 100, 250 and 400 °C, for crossing one copy of that saddle from the site that its barrier counts from, by transition-state theory with no tunnelling or recrossing. Every method takes r²SCAN+rVV10's prefactors, which treat the adatom alone, on a held slab, as a quantum harmonic oscillator. The prefactors haven't been checked against measurements, and an error of 0.1 eV in a barrier changes a rate 49-fold at 25 °C and 5.6-fold at 400 °C.", "hopping, in the easiest direction": {"prefactor": "2.6e12, 2.6e12, 2.6e12, 2.6e12 (from vibrations of 2.1, 4.8 and 5.4 THz at the site, and 4.1 and 5.2 THz across the saddle)", "r²SCAN+rVV10": "8.2e3, 4.2e5, 3.7e7, 4.4e8", "PBEsol": "1.4e2, 1.6e4, 3.7e6, 7.4e7", "RPBE": "2.8e3, 1.8e5, 2.0e7, 2.7e8", "fastest_over_slowest": "57, 25, 10, 6"}}, "routes_in_r²SCAN+rVV10": {"barrier for hopping, in the easiest direction": "Routes of this height span the whole plane. On the corrected potential one of them has 1 move, of 2.9 Å, and advances by (1.0, -2.7) Å."}, "sites_and_saddles_in_r²SCAN+rVV10": {"lowest site": {"place": "a long bridge (the lattice's own site)", "nearest_neighbours_A": "2 Ta at 2.45, 2 Ta at 2.76", "height_over_the_clean_slab's_outermost_atom_A": 1.66, "most_displaced_atom_of_the_slab": "Ta, by 0.13 Å", "adatom's_Bader_charge_e": -0.6, "adatom's_Hirshfeld_moment_muB": 1.7, "cell's_moment_muB": 1.82, "change_in_the_work_function_eV": -0.2, "atoms_around_the_adatom_A": "Co 0.00 0.00 0.00; Ta 1.04 1.47 -1.67; Ta -1.04 -1.47 -1.67; Ta 1.84 -1.30 -1.58; Ta -1.84 1.30 -1.58; Ta 0.00 0.00 -3.86"}, "saddle of the hop": {"energy_over_the_lowest_site_eV": 0.503, "place": "a short bridge", "nearest_neighbours_A": "2 Ta at 2.41", "height_over_the_clean_slab's_outermost_atom_A": 1.85, "most_displaced_atom_of_the_slab": "Ta, by 0.13 Å", "adatom's_Bader_charge_e": -0.47, "adatom's_Hirshfeld_moment_muB": 1.85, "cell's_moment_muB": 1.82, "change_in_the_work_function_eV": -0.28, "adatom's_rough_share_of_the_motion_along_the_path": 0.92, "atoms_around_the_adatom_A": "Co 0.00 0.00 0.00; Ta -1.50 0.01 -1.89; Ta 1.50 -0.01 -1.89; Ta -0.47 -2.63 -1.76; Ta 0.47 2.63 -1.76; Ta 2.44 -2.76 -1.83; Ta -2.44 2.77 -1.83"}}, "clean_surface": {"work_function_eV": {"r²SCAN+rVV10": 4.93, "PBEsol": 4.83, "RPBE": 4.6}, "top_layer's_d_band_centre_from_the_Fermi_level_eV": {"r²SCAN+rVV10": {"Ta": 1.22}}}, "free_atom": {"moment_muB": {"r²SCAN+rVV10": 3.0, "PBEsol": 3.0, "RPBE": 3.0}}, "notes_on_the_results": {"doubts": ["The methods give the adatom unlike spins at its lowest site, with 1.7 μB in r²SCAN+rVV10, 0.0 μB in PBEsol and 0.7 μB in RPBE."]}, "run_times": ["r²SCAN+rVV10 relaxation of a bulk metal in the DFT code (1 atoms): 12 s on 8 vCPUs (AMD EPYC).", "r²SCAN+rVV10 relaxation of a clean slab (64 atoms): 975 s on 16 vCPUs (AMD EPYC).", "search for sites and paths on the learned potential PET-OMat-S v1.0.0 (65 atoms): 163 s on 8 vCPUs (Intel Xeon).", "r²SCAN+rVV10 single points that steer the search in the DFT code, 2 runs (65 atoms): 1,393 to 1,758 s each on 16 vCPUs (Intel Xeon, Intel Xeon 6975P-C).", "search for sites and paths on the learned potential PET-OMat-S v1.0.0, corrected to the DFT points so far, 3 runs (65 atoms): 100 to 135 s each on 8 vCPUs (AMD EPYC, Intel Xeon).", "r²SCAN+rVV10 points that settle a minimum, and its search for lower states, in the DFT code (65 atoms): 3,275 s on 16 vCPUs (Intel Xeon).", "convergence of a site or saddle in the DFT code, with no result as it ran out of memory, 2 runs: 4,681 to 7,096 s each on 16 vCPUs (Intel Xeon).", "r²SCAN+rVV10 points that settle a saddle, and its search for lower states, in the DFT code (65 atoms): 2,546 s on 32 vCPUs (Intel Xeon).", "r²SCAN+rVV10 single point of a clean slab, with the search for lower states, in the DFT code (64 atoms): 1,657 s on 16 vCPUs (AMD EPYC).", "r²SCAN+rVV10 states of a free atom in the DFT code (1 atoms): 152 s on 8 vCPUs (AMD EPYC).", "r²SCAN+rVV10 single points for the adatom's vibrations in the DFT code, 2 runs (65 atoms): 2,321 to 3,011 s each on 16 vCPUs (AMD EPYC, Intel Xeon).", "PBEsol relaxation of a bulk metal in the DFT code (1 atoms): 8 s on 8 vCPUs (AMD EPYC).", "PBEsol relaxation of a clean slab, 2 runs (64 atoms): 60 to 482 s each on 16 vCPUs (AMD EPYC, AMD EPYC 9755).", "PBEsol single point of a clean slab, with the search for lower states, in the DFT code (64 atoms): 620 s on 16 vCPUs (Intel Xeon).", "PBEsol states of a free atom in the DFT code (1 atoms): 26 s on 8 vCPUs (AMD EPYC).", "PBEsol points that settle a minimum, and its search for lower states, in the DFT code (65 atoms): 2,770 s on 16 vCPUs (Intel Xeon).", "PBEsol points that settle a saddle, and its search for lower states, in the DFT code (65 atoms): 1,699 s on 32 vCPUs (AMD EPYC).", "RPBE relaxation of a bulk metal in the DFT code (1 atoms): 9 s on 8 vCPUs (AMD EPYC).", "RPBE relaxation of a clean slab, 2 runs (64 atoms): 84 to 898 s each on 16 vCPUs (Intel Xeon, Intel Xeon 6975P-C).", "RPBE single point of a clean slab, with the search for lower states, in the DFT code (64 atoms): 515 s on 16 vCPUs (AMD EPYC).", "RPBE states of a free atom in the DFT code (1 atoms): 30 s on 8 vCPUs (AMD EPYC).", "RPBE points that settle a minimum, and its search for lower states, in the DFT code (65 atoms): 3,239 s on 16 vCPUs (Intel Xeon).", "RPBE points that settle a saddle, and its search for lower states, in the DFT code (65 atoms): 981 s on 16 vCPUs (AMD EPYC)."]}